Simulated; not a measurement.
{"formula": "Ba8RhPt2Ag", "space_group": "P2/m", "property": "electric field gradients and quadrupole couplings", "method": {"name": "r²SCAN", "program": "dft", "known_error": "These runs use's own PAW data, which differ from the ground state's."}, "notes": ["The gradients are for atoms at rest. Vzz is the tensor's principal value of largest size. A coupling is the size of eQVzz/h, for the isotope's tabulated quadrupole moment Q (Stone, IAEA, INDC(NDS)-0833, 2021). A site's number counts its element's sites in the structure's order.", "Spin–orbit coupling is left out, which can move the gradients at and beside Pt. In our tests it moved some heavy elements' by next to nothing, and Bi's in Bi₂Se₃ by over half.", "At Ba1, Ba2, Ba3, Rh and Ag, a coarser mesh of k-points may change the gradient by up to a quarter, or by 0.04 × 10²¹ V/m² where it is small.", "We haven't compared a gradient at Pt with measurement, so the known error doesn't cover it."], "structure": {"cell": {"a": 7.547, "b": 9.357, "c": 7.605, "beta": 90.74}, "sites": [["Ba", "2m", 0.28, 0, 0.6944], ["Ba", "2n", 0.3004, 0.5, 0.6741], ["Ba", "4o", 0.2165, 0.2321, 0.1909], ["Rh", "1a", 0, 0, 0], ["Pt", "2l", 0.5, 0.245, 0.5], ["Ag", "1b", 0, 0.5, 0]], "relaxed_in": "r²SCAN", "starting_structure": "a calculated one from the Alexandria database"}, "values": {"sites": {"Ba1": {"Vzz_1e21_V_per_m2": 5.78, "asymmetry": 0.73, "isotope": "137Ba", "quadrupole_coupling_size_MHz": 33.0, "highest_NQR_line_MHz": 17.9}, "Ba2": {"Vzz_1e21_V_per_m2": 5.07, "asymmetry": 0.0, "isotope": "137Ba", "quadrupole_coupling_size_MHz": 29.0, "highest_NQR_line_MHz": 14.5}, "Ba3": {"Vzz_1e21_V_per_m2": -4.74, "asymmetry": 0.62, "isotope": "137Ba", "quadrupole_coupling_size_MHz": 27.1, "highest_NQR_line_MHz": 14.4}, "Rh": {"Vzz_1e21_V_per_m2": -1.0, "asymmetry": 0.09}, "Pt": {"Vzz_1e21_V_per_m2": -5.66, "asymmetry": 0.79, "Vzz_axis": "at 50° to its shortest bond (to Ba)"}, "Ag": {"Vzz_1e21_V_per_m2": 4.94, "asymmetry": 0.29}}}, "ground_state": {"method": "r²SCAN", "program": "dft", "energy_above_hull_meV_per_atom": 18, "magnetic_order": "none"}, "notes_on_the_results": {"notes": ["By Löwdin's projections in the DFT code, Pt's d orbitals hold 9.21 electrons, and dxy + dx²−y² − (dxz + dyz)/2 − dz² is −0.01, with z along the axis of Vzz. These counts move charge from anions to cations, so they compare only between sites with like neighbours, and to about 0.03 electron. A positive imbalance makes Vzz more positive, but uneven p orbitals, which aren't counted, often outweigh it.", "The gradient at Pt is what is left of large parts that cancel."]}, "run_times": {"this_property": ["r²SCAN single point with electric field gradients (12 atoms, 360 k-points): 2.6 min on 4 vCPUs (Intel Xeon).", "r²SCAN single point with electric field gradients on a coarser k-mesh as a check (12 atoms, 160 k-points): 58 s on 4 vCPUs (Intel Xeon).", "r²SCAN single point (12 atoms, 160 k-points): 26 s on 16 vCPUs (AMD EPYC).", "Together these used 21 vCPU-minutes."]}}